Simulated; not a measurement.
{"formula": "Ni8GeSi7", "space_group": "P-1", "property": "pair of antisites", "of": {"defect": "Ge and Si on each other's sites", "charge": 0}, "method": {"name": "r²SCAN supercell, relaxed in a fixed cell", "program": "dft", "known_error": "It wasn't checked against measurement; in seven tests a larger cell changed it by up to 0.34 eV, and may change it by more where the two atoms aren't neighbours or leave their sites."}, "notes": ["Two nearby atoms of unlike elements, from among Ge, Ni and Si, were exchanged in a supercell of 64 atoms that repeats every 8.7 Å, and all atoms were relaxed in the fixed cell.", "An element's sites are numbered in the order in which the structure lists them."], "values": {"energy_to_exchange_two_nearby_atoms_eV": 0.0}, "structure": {"cell": {"a": 7.595, "b": 7.601, "c": 8.454, "alpha": 114.23, "beta": 114.23, "gamma": 94.96}, "sites": [["Ni", "2i", 0.0291, 0.3311, 0.3689], ["Ni", "2i", 0.0925, 0.2785, 0.8823], ["Ni", "2i", 0.164, 0.9787, 0.6308], ["Ni", "2i", 0.2211, 0.9097, 0.1235], ["Ni", "2i", 0.2841, 0.593, 0.8788], ["Ni", "2i", 0.343, 0.5288, 0.375], ["Ni", "2i", 0.4124, 0.2215, 0.1267], ["Ni", "2i", 0.4712, 0.161, 0.625], ["Ge", "2i", 0.0529, 0.6401, 0.3746], ["Si", "2i", 0.1126, 0.1919, 0.1249], ["Si", "2i", 0.1389, 0.0536, 0.3737], ["Si", "2i", 0.1954, 0.611, 0.1238], ["Si", "2i", 0.3077, 0.8912, 0.8758], ["Si", "2i", 0.3594, 0.4432, 0.6238], ["Si", "2i", 0.3886, 0.3074, 0.8754], ["Si", "2i", 0.447, 0.8625, 0.6262]], "relaxed_in": "r²SCAN", "starting_structure": "an ordered model of a disordered alloy, made by putting other elements into a structure from the Materials Project or the Crystallography Open Database and relaxing it with the learned potential PET-OMat"}, "ground_state": {"method": "r²SCAN", "program": "dft", "energy_above_hull_meV_per_atom": 12, "magnetic_order": "none"}, "notes_on_the_results": {"notes": ["The cheapest pair is Ge–Si3 (2.69 Å), whose exchange takes 0.00 eV.", "The mean distance to the atoms that were nearest to each site goes from 2.39 to 2.34 Å with Si on Ge's site (6 Ni) and from 2.34 to 2.39 Å with Ge on Si3's site (6 Ni).", "A learned potential (PET-OMat) gave DFT its first guesses, and found no other low minimum by pushing the atoms around this pair, leaving aside any in which it goes back. Also relaxed: Ge–Si7 (2.70 Å), at the same energy; Ge–Si4 (3.82 Å), at the same energy; Ge–Si4 (3.37 Å), at the same energy; Ge–Si2 (3.34 Å), 0.01 eV higher; Ge–Si5 (3.36 Å), 0.01 eV higher; Ge–Si5 (3.15 Å), 0.01 eV higher; Ge–Si2 (3.16 Å), 0.01 eV higher; Ge–Si6 (3.31 Å), 0.04 eV higher; Ge–Si1 (3.38 Å), 0.04 eV higher. Further pairs were relaxed only with that potential, which puts Ni6–Si5 (2.25 Å), Ni5–Si4 (2.27 Å), Ni3–Si2 (2.28 Å) and 94 more higher, though it can misrank them."]}, "run_times": {"this_property": ["The learned potential PET-OMat, relaxations of a supercell with an antisite pair (64 atoms, 107 defect positions): 1.8 min on 16 vCPUs (Intel Xeon).", "r²SCAN relaxation in a fixed cell, 11 runs (64 atoms, 3×3×3 k-mesh, 4 steps): 66 s to 2.0 min each on 16 vCPUs (AMD EPYC), summing to 15 min.", "r²SCAN single point, 32 runs: from 19 s (32 atoms, 54 k-points) to 7.5 min (64 atoms, 200 k-points) on 16 vCPUs (AMD EPYC), summing to 1.9 h.", "Together these used 35 vCPU-hours.", "Its runs, timed or not, include those on the perfect crystal."]}}